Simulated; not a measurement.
{"property": "how strain changes a hop's barrier", "host": "anatase TiO2", "formula": "TiO2", "defect": "an interstitial Cr", "symbol": "Cr_i", "method": "Plane-wave PAW DFT, in a supercell of 162 sites with one k-point away from Γ, Gaussian smearing of 0.01 eV and no symmetry, at 0 K and without vibrations, dispersion or spin–orbit coupling. The starts are the lowest form and the highest saddle of the lowest path for long-range travel that a search with elastic bands had found in r²SCAN, without strain and with an older build. r²SCAN relaxed the atoms to 0.005 eV/Å without strain, and to 0.01 at each strain of the series. The saddle, to twice those forces, came from a minimum-mode search that tested its curvature and order once but not its ends, and was mostly followed by relaxations across that mode and our own Newton steps along it. HSE06 and PBEsol each moved the atoms again, without strain. Each method has its own lattice and elastic constants, and its cutoff's middle is 570 eV in r²SCAN, 510 eV in HSE06 and 510 eV in PBEsol. Each relaxed cell was searched for lower electronic states, with an open shell's net spin held. A strained one starts from the unstrained structure and magnetic order, so another form may come lower under strain. Dipoles come from the stress less the perfect supercell's, averaged over the defect's own symmetry. Charged formation energies have Kumagai and Oba's correction, with r²SCAN's static permittivity and its slope in the strain. Their dipoles take the band edge's own slope, in place of the program's estimated offset. A barrier is a plain difference of energies.", "known_error": "This kind missed its check against measurements. The main methods missed five measured migration volumes, all small, by 93% of their mean size on average. Only one was in a host with a gap, germanium, where r²SCAN has the right sign but over twice the size. No saddle's anisotropy was checked. A migration volume can depend on the supercell's size, mostly in oxides and Ge. In r²SCAN a larger supercell changed 13 of 77 migration volumes by over 10% and 0.5 Å³, with a median of 19% among those. Ten of them were among the 32 in oxides, and two among the five in Ge.", "definitions": "Strain and stress are positive in tension. The conventional cell's a lies along x and its b in the plane of x and y, and tensors are listed as xx, yy, zz, yz, xz and xy. The elastic dipole is minus the formation energy's slope in the strain, with the atoms' chemical potentials fixed. The relaxation volume is that energy's slope in the pressure, where 1 Å³ is 6.24 meV/GPa. It's the crystal's change of volume at a fixed number of sites. An atom's listed neighbours are only its nearest, and may leave out bonds that are over about a tenth longer. A charged defect's values depend on where its electrons go, and have the Fermi level tied to the valence band's top unless they name the conduction band. Where a strain splits either edge, dipoles and slopes take its mean. The barrier is the saddle's energy over the lowest form's, which needn't lie beside it, and leaves out the defect's formation. The migration dipole is the saddle's less the mean over the lowest form's orientations, and a positive migration volume means that pressure raises the barrier. Under biaxial strain the crystal is a film on the named plane with a free face, and under uniaxial stress a bar along the named direction with free sides, both by linear elasticity. Slopes are for the printed orientation under each equivalent plane or direction. The series takes at each sign the one that lowers the energy most, as if the defect could turn, and does so for the form and the saddle separately, so it gives the easiest copy of this hop, which needn't be enough for long-range travel. The barrier's slopes hold only while a strain splits the lowest form's orientations by less than kT.", "notes": ["This host's static permittivity grows quickly under tension, and its inverse is extrapolated linearly, so charged states' values there are less sure.", "Another form lay within 0.15 eV of the lowest, and could fall below it under strain.", "This charge needn't be the stable one at a given Fermi level.", "All the methods share a supercell and k-point that needn't have the host's symmetry. Where an unpaired electron has nearly equal orbitals to choose from, that can pick one or turn the dipole."], "host_crystal": {"space_group": "I4_1/amd", "a_b_c_Å": {"r²SCAN": [3.777, 3.777, 9.581], "HSE06": [3.759, 3.759, 9.586], "PBEsol": [3.77, 3.77, 9.553]}, "volume_per_atom_Å3": {"r²SCAN": 11.39, "HSE06": 11.29, "PBEsol": 11.31}, "bulk_modulus_GPa": {"r²SCAN": 189, "HSE06": 201, "PBEsol": 181}, "elastic_constants_in_r²SCAN_GPa": {"C11": 363, "C12": 159, "C13": 152, "C33": 209, "C44": 51, "C66": 65}, "band_gap_eV": {"r²SCAN": 2.52, "HSE06": 3.71, "PBEsol": 2.1}, "gap_under_pressure_meV_per_GPa": {"r²SCAN": -3.4, "HSE06": -1.3, "PBEsol": -7.5}}, "lowest_form": {"charge": 3, "net_spin_μB": 3, "structure_in_r²SCAN": {"point_group_within_0.04_Å": "-42m", "in_words": "One Cr lies between the sites, with 6 O at 1.93 to 2.07 Å. The host's other largest moves are O by 0.74 Å and O by 0.74 Å. The largest moments, in μB, are 2.57 on Cr.", "nearest_atoms_Å": ["Cr 0.00 0.00 0.00", "O 1.92 0.00 0.24", "O -1.92 0.00 0.24", "O 0.00 -1.92 -0.25", "O 0.00 1.92 -0.24", "O 0.00 0.00 2.07", "O 0.00 0.00 -2.07"]}, "Bader_charges_and_volumes_in_r²SCAN": "Cr +1.80 e and 7.4 Å³; the perfect host's O -1.19 e and 13.6 Å³; the perfect host's Ti +2.37 e and 6.9 Å³", "elastic_dipole_eV": {"r²SCAN": [17.9, 17.9, 11.5, 0.0, 0.0, 0.0], "HSE06": [18.7, 18.7, 12.3, 0.0, 0.0, 0.0], "PBEsol": [16.4, 16.4, 10.8, 0.0, 0.0, 0.0]}, "relaxation_volume_Å3": {"r²SCAN": 11.6, "HSE06": 11.8, "PBEsol": 11.0}, "relaxation_volume_with_the_Fermi_level_at_the_conduction_band_Å3": {"r²SCAN": 9.9, "HSE06": 11.2, "PBEsol": 7.4}}, "saddle": {"charge": 3, "net_spin_μB": 3, "structure_in_r²SCAN": {"point_group_within_0.04_Å": "1", "in_words": "One Cr lies between the sites, with 5 O at 1.88 to 2.13 Å and 2 Ti at 2.60 to 2.67 Å. The host's other largest moves are O by 0.42 Å. The largest moments, in μB, are 2.53 on Cr.", "nearest_atoms_Å": ["Cr 0.00 0.00 0.00", "O 1.75 -0.44 -0.51", "O -0.13 1.36 -1.30", "O -0.16 -0.62 1.83", "O -1.90 -0.38 -0.41", "O 1.37 1.31 0.98", "Ti 1.93 -0.53 1.65", "Ti 1.92 1.57 -0.99"]}, "Bader_charges_and_volumes_in_r²SCAN": "Cr +1.79 e and 7.9 Å³", "elastic_dipole_eV": {"r²SCAN": [20.3, 9.1, 11.9, -1.4, -3.2, -1.6], "HSE06": [21.3, 10.0, 12.1, -1.3, -3.3, -1.7], "PBEsol": [18.1, 9.0, 11.6, -1.2, -3.6, -1.7]}, "relaxation_volume_Å3": {"r²SCAN": 10.9, "HSE06": 10.7, "PBEsol": 10.8}, "relaxation_volume_with_the_Fermi_level_at_the_conduction_band_Å3": {"r²SCAN": 9.2, "HSE06": 10.1, "PBEsol": 7.2}}, "hop": {"largest_moves_between_its_ends": "Cr by (0.0, -0.9, -1.2) Å", "barrier_eV": {"r²SCAN": 1.11, "HSE06": 1.18, "PBEsol": 0.93}, "migration_dipole_eV": {"r²SCAN": [2.4, -8.8, 0.4, -1.4, -3.2, -1.6], "HSE06": [2.6, -8.7, -0.3, -1.3, -3.3, -1.7], "PBEsol": [1.7, -7.4, 0.8, -1.2, -3.6, -1.7]}, "migration_volume_Å3": {"r²SCAN": -0.7, "HSE06": -1.1, "PBEsol": -0.2}, "slopes_of_the_barrier": {"meV_per_%_of_biaxial_strain": {"(0 0 1)": {"r²SCAN": 69, "HSE06": 57, "PBEsol": 69}}, "meV_per_%_of_strain_under_uniaxial_stress": {"[1 0 0]": {"r²SCAN": -39, "HSE06": -46, "PBEsol": -25}, "[0 1 0]": {"r²SCAN": 95, "HSE06": 91, "PBEsol": 82}}}, "classical_rates_with_an_assumed_prefactor_of_1e13_per_s": {"at_400_°C": {"log10_of_hops_per_s": {"r²SCAN": 4.7, "HSE06": 4.2, "PBEsol": 6.1}, "factor_at_1_GPa_of_pressure": {"r²SCAN": 1.1, "HSE06": 1.1, "PBEsol": 1.0}, "range_of_the_methods_in_decades": 1.9}}}, "agreement_of_the_methods": "Each of the defect's volumes and slopes has 3 methods. Of the 8 that aren't close to zero, they agree on every sign, and their range is a median 23% of the largest size.", "series_in_r²SCAN": {"hydrostatic_pressure": {"volume_change_%": [-1.5, 0.0, 1.5], "pressure_GPa": [2.9, 0.0, -2.78], "lowest_form": {"mean_distance_from_Cr_to_its_6_nearest_O_Å": [1.974, 1.978, 1.981]}, "saddle": {"mean_distance_from_Cr_to_its_4_nearest_O_Å": [1.918, 1.922, 1.926]}, "barrier_eV": [1.102, 1.11, 1.128]}, "biaxial_strain_on_(0 0 1)": {"strain_%": [-2.0, -1.0, 0.0, 1.0, 2.0], "stress_GPa": [-5.89, -2.97, 0.0, 3.04, 6.17], "volume_change_per_unit_strain": 0.54, "lowest_form": {"mean_distance_from_Cr_to_its_6_nearest_O_Å": [1.966, 1.972, 1.978, 1.984, 1.99]}, "saddle": {"mean_distance_from_Cr_to_its_4_nearest_O_Å": [1.93, 1.925, 1.922, 1.92, 1.919]}, "barrier_eV": [0.974, 1.041, 1.11, 1.18, 1.249]}, "uniaxial_stress_along_[1 0 0]_unless_another_is_named": {"strain_%": [-1.0, 0.0, 1.0], "stress_GPa": [-2.46, 0.0, 2.42], "volume_change_per_unit_strain": 0.22, "lowest_form": {"mean_distance_from_Cr_to_its_6_nearest_O_Å": [1.975, 1.978, 1.98]}, "saddle": {"direction": ["[0 1 0]", null, "[1 0 0]"], "mean_distance_from_Cr_to_its_4_nearest_O_Å": [1.926, 1.922, 1.923]}, "barrier_eV": [1.014, 1.11, 1.071]}}, "run_times": ["r²SCAN relaxation and search for lower states of the perfect supercell, in the DFT code (162 atoms): 199 s on 8 vCPUs (AMD EPYC).", "r²SCAN relaxation and search for lower states, in the DFT code (163 atoms): 377 s on 8 vCPUs (AMD EPYC).", "r²SCAN relaxations and searches for lower states under strain of the perfect supercell, in the DFT code, 4 runs (162 atoms): 384 to 749 s each on 8 vCPUs (AMD EPYC).", "r²SCAN relaxations and searches for lower states under strain, in the DFT code (163 atoms): 3,050 s on 8 vCPUs (AMD EPYC 9755).", "r²SCAN saddle search and search for lower states, in the DFT code (163 atoms): 4,125 s on 8 vCPUs (Intel Xeon).", "r²SCAN saddle searches and searches for lower states under strain, in the DFT code (163 atoms): 8,890 s on 8 vCPUs (AMD EPYC 9755).", "HSE06 relaxation and search for lower states of the perfect supercell, in the DFT code (162 atoms): 39 s on one H200.", "HSE06 relaxation and search for lower states, in the DFT code (163 atoms): 44 s on one H100.", "HSE06 saddle search and search for lower states, in the DFT code (163 atoms): 74 s on one H100.", "PBEsol relaxation and search for lower states of the perfect supercell, in the DFT code (162 atoms): 100 s on 8 vCPUs (AMD EPYC).", "PBEsol relaxation and search for lower states, in the DFT code (163 atoms): 324 s on 8 vCPUs (AMD EPYC 9755).", "PBEsol saddle search and search for lower states, in the DFT code (163 atoms): 467 s on 8 vCPUs (AMD EPYC 9755)."]}